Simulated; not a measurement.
{"step": "CHCHCCHCH* → CHCHCCH* + CH*", "face": "CoSi₂(110)", "about": "Part of a network of reactions for the thermal atomic layer deposition of CoSi2 on itself. The slab was cut from the crystal at rev-vdW-DF2's lattice (a = 5.349 Å), and is 7.6 Å thick, with its lowest 60% of atoms held and Co and Si outermost. In rev-vdW-DF2 its surface energy is 16% above that of the lowest face that was tried, (111), at chemical potentials midway between those of the film's equilibria with its two neighbouring solids. In rev-vdW-DF2's tests of this slab with Cl, CO and an adatom, a finer k-mesh than the energies' moved an energy of adsorption by up to 0.03 eV (1.8%), a wider cell (where the site was the same) by 0.02 eV (1.3%), and more held layers by 0.03 eV (1.8%), where the percentages are of those energies' mean size.", "method": "Plane-wave PAW DFT in our DFT code. rev-vdW-DF2 made the structures and vibrations, from starts that learned potentials proposed, and r²SCAN+rVV10, optB88-vdW and RPBE are single points on those structures. optB88-vdW is close kin to rev-vdW-DF2, so their agreement shows little, and RPBE has no dispersion, so it binds large fragments too weakly. A star marks what is adsorbed. Each fragment is alone in its cell on a clean face, where a film that grows is crowded and rough. Energies are electronic, with no zero-point energy unless they say so. The slab is Co30Si60, with its lowest 54 atoms held, in a cell of 1.21 nm² by 25 Å, with a dipole correction. Its k-mesh is 2×2 shifted for structures and 3×3 shifted for energies, which are extrapolated from a Gaussian smearing of 0.2 eV. Each energy had a search for lower electronic states. rev-vdW-DF2's also tested for a magnet, and the other methods have spin only where it found one. Wavenumbers are with the slab held still, so by the reduced mass the stretch of a bond to one of its atoms is too low, by up to about half where that atom is much the lighter. Reactants and products are each at their lowest found, and apart, from runs that aren't among those timed here. Atoms count as bonded within 1.22 times the sum of their covalent radii plus 0.1 Å, and hollows of different stacking aren't told apart.", "search": "The learned potential PET-MAD began 18 scans and 40 guesses with the bonds half made, and refined the lowest, which it also tried at 24 other places. Another learned potential climbed from 32 copies of the lowest tops. DFT tried 3 of the lowest paths, and a lower one may exist. Moves between sites and conformers are taken to be faster than the step. One calculator jumped between all these structures, which is the likely cause of any warning on its trajectory's energy.", "known_errors": ["Against 15 barriers of small molecules on Ru, Rh, Ir and NiAl, derived from measurements (three are those of functionals that match molecular beams, one of them RPBE), the mean absolute error was 0.41 eV (46% of the mean size) in rev-vdW-DF2, 0.50 (55%) in r²SCAN+rVV10, 0.35 (39%) in optB88-vdW and 0.16 (18%) in RPBE. On average rev-vdW-DF2 put the 7 from the gas 0.56 eV (77%) too low, the 5 splittings on the surface 0.29 eV (31%) too low and the 3 recombinations 0.28 eV (22%) too high. In rev-vdW-DF2, 29 differences between them of over 0.2 eV (0.87 on average) were 58% off, and 86% had the right sign. So rev-vdW-DF2 missed our pass mark (0.2 eV and 25%, with differences under 50% off and 85% right in sign). RPBE met it. Trends between faces are barely tested. No measured case had a halogen, a precursor or a large ligand, or was on Mo or a silicide.", "A random 162 steps were searched again on PET-MAD alone, about three times as hard and from another seed. In rev-vdW-DF2 its top was over 0.1 eV lower (about 14% of a typical barrier) in 24, and that much higher in 11. Only 10 of the lower ones were converged saddles that lead to the products, and those were at most 0.5 eV lower.", "As a test of the program alone, VASP made r²SCAN+rVV10 single points on the same structures for 1099 steps of smaller fragments without spin. Its barriers differed from our DFT code's by a mean 0.004 eV (0.6% of their mean size), and by at most 0.03."], "outcome": "The top is a saddle that was converged on DFT's forces, with a negative curvature along its mode. DFT relaxations from its two sides gave the structures before and after it. Those could stop at 0.05 eV/Å, so either may be a shelf and no true minimum.", "top_above_the_reactants_eV": {"rev-vdW-DF2": 1.81, "r²SCAN+rVV10": 1.93, "optB88-vdW": 1.77, "RPBE": 1.87, "range": "0.16 eV, 9% of their mean size (0.16 eV without RPBE)"}, "reaction_energy_eV": {"rev-vdW-DF2": 0.84, "r²SCAN+rVV10": 0.77, "optB88-vdW": 0.83, "RPBE": 0.75, "range": "0.09 eV, 11% of their mean size (0.07 eV without RPBE)", "signs": "agree"}, "rates": {"about": "By transition-state theory, at kT/h over the highest in free energy of the top and the two sides, with no tunnelling, diffusion or count of equivalent paths. Where two fragments meet, a constant is per site, and is to be multiplied by both coverages. The adsorbate's atoms vibrate harmonically on a rigid slab, with imaginary modes and those under 50 cm⁻¹ raised to that, which understates the entropy of what is loosely bound.", "°C": [200, 300, 400], "forward": {"rev-vdW-DF2_zero_point_change_to_the_top_eV": -0.09, "rev-vdW-DF2_prefactor_over_the_top_at_300_°C_per_s": "5.6e+12", "log10_rate_constant_per_s": {"rev-vdW-DF2": [-5.6, -2.3, 0.0], "r²SCAN+rVV10": [-6.9, -3.4, -1.0], "optB88-vdW": [-5.2, -2.0, 0.2], "RPBE": [-6.2, -2.9, -0.5], "range": [1.7, 1.4, 1.2], "range_without_RPBE": [1.7, 1.4, 1.2]}}, "backward": {"rev-vdW-DF2_zero_point_change_to_the_top_eV": -0.03, "rev-vdW-DF2_prefactor_over_the_top_at_300_°C_per_s": "5.8e+12", "log10_rate_constant_per_s": {"rev-vdW-DF2": [2.7, 4.5, 5.8], "r²SCAN+rVV10": [0.7, 2.8, 4.3], "optB88-vdW": [3.0, 4.7, 6.0], "RPBE": [1.1, 3.2, 4.6], "range": [2.3, 1.9, 1.7], "range_without_RPBE": [2.3, 1.9, 1.7]}}}, "in_rev-vdW-DF2": {"apart": {"CHCHCCHCH*": "C to 1 Co and 1 Si (×3); C to 1 Co", "CH*": "C to 2 Co and 2 Si", "CHCHCCH*": "C to 1 Si; C to 1 Co and 1 Si (×2); C to 1 Co"}, "along_the_path": {"before": {"eV_against_the_top_on_the_structures_mesh": -1.26, "parting_C6–C8_Å": 1.56, "bonded": "C to 1 Co and 1 Si (×2); C to 1 Co; C to 1 Si; C to 2 Si"}, "top": {"eV_against_the_top_on_the_structures_mesh": 0.0, "parting_C6–C8_Å": 2.52, "bonded": "C to 1 Co and 1 Si (×2); C to 1 Co; C to 1 Si; C to 2 Si"}, "after": {"eV_against_the_top_on_the_structures_mesh": -0.22, "parting_C6–C8_Å": 3.43, "bonded": "C to 1 Co and 1 Si; C to 1 Co; C to 1 Si (×2); C to 2 Si"}}, "at_the_top": {"bonds_to_the_slab_Å": {"C1–Si(s)": [1.89], "C1–Co(s)": [2.04], "C3–Co(s)": [2.11], "C5–Si(s)": [1.85], "C5–Co(s)": [2.24], "C6–Si(s)": [1.92], "C8–Si(s)": [1.82, 1.86]}, "own_bonds_Å": {"C1–H2": 1.09, "C1–C3": 1.43, "C3–H4": 1.1, "C3–C5": 1.43, "C5–C6": 1.43, "C6–H7": 1.1, "C8–H9": 1.09}, "bader_charge_e": -3.6, "bader_charges_e": {"C1": -0.8, "H2": 0.05, "C3": -0.07, "H4": 0.04, "C5": -0.74, "C6": -0.67, "H7": 0.05, "C8": -1.53, "H9": 0.06}, "work_function_eV": {"clean": 5.09, "with_it": 4.61}, "d_band_centre_of_the_bonded_atoms_when_clean_eV": -1.17, "largest_move_of_a_slab_atom_Å": 0.3, "wavenumbers_cm-1": "298i 201 241 295 386 439 461 488 550 574 633 639 661 721 801 840 897 999 1089 1135 1211 1257 1358 3013 3022 3052 3077", "structure_Å": "C1 0.00 0.00 1.60; H2 0.63 0.69 2.16; C3 -1.34 -0.21 2.05; H4 -1.69 0.33 2.94; C5 -2.25 -1.02 1.30; C6 -3.65 -1.30 1.46; H7 -4.11 -1.23 2.46; C8 -4.46 1.08 1.23; H9 -4.55 1.19 2.31; Co(s) -1.25 0.56 0.09; Si(s) 0.72 -0.97 0.14; Si(s) -1.61 -1.83 -0.23; Si(s) -4.38 -2.44 0.11; Si(s) -5.73 0.89 -0.06; Si(s) -3.20 1.77 0.05"}}, "run_times": ["a search for a fragment's poses with the learned potential PET-MAD (99 atoms): 1,174 s on 16 vCPUs (AMD EPYC).", "a search for a step's saddles with the learned potential PET-MAD (99 atoms): 2,175 s on 16 vCPUs (Intel Xeon).", "rev-vdW-DF2 search for a saddle and its ends in our DFT code, with the learned potential PET-MAD choosing the steps, 2 runs (99 atoms): 788 to 1,283 s each on 16 vCPUs (Intel Xeon).", "rev-vdW-DF2 relaxation of a slab in our DFT code (90 atoms): 25 s on 16 vCPUs (AMD EPYC).", "rev-vdW-DF2 single point on a slab in our DFT code, with a search for lower electronic states, 3 runs (90 to 99 atoms): 59 to 706 s each on 16 vCPUs (AMD EPYC, Intel Xeon).", "r²SCAN+rVV10 single point on a slab in our DFT code, with a search for lower electronic states, 2 runs (90 to 99 atoms): 132 to 235 s each on 16 vCPUs (AMD EPYC).", "optB88-vdW single point on a slab in our DFT code, with a search for lower electronic states, 2 runs (90 to 99 atoms): 154 to 164 s each on 16 vCPUs (Intel Xeon).", "RPBE single point on a slab in our DFT code, with a search for lower electronic states, 2 runs (90 to 99 atoms): 38 to 132 s each on 16 vCPUs (AMD EPYC, Intel Xeon).", "searches for saddles and their ends with a learned potential, and not DFT (99 atoms): 34 s on one shared H100.", "rev-vdW-DF2 force constants of an adsorbate by finite differences in our DFT code, 2 runs (99 atoms): 360 to 864 s each on 16 vCPUs (AMD EPYC)."]}